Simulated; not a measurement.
{"formula": "Li2CuBr2Cl", "space_group": "Cmc2_1", "property": "orbital make-up of the electronic states", "method": {"name": "r²SCAN, with Löwdin's projections of the states", "program": "our DFT code", "known_error": "In our tests on 61 crystals, our DFT code and VASP agreed within 0.05 eV on a centre and 1 point on a share nine times in ten, but another choice of orbitals often changes a share by 10 to 60% of itself, and typically moves a centre by 0.1 eV, or by 0.3 for an early metal's d and 0.7 for a metal's p."}, "notes": ["Our DFT code projects the states on free atoms' orbitals, made orthogonal by Löwdin's method, and our own script averages over energy, so counts and shares are approximate.", "A shell's centre is the mean energy of the middle 80% of its filled states, over all its element's atoms, and its marks are the means around their 10% and 90% points. Its count includes its share of the bonds, so a formally empty shell has one too.", "Energies are from the valence-band top, and states are counted down to −12 eV, or −17 for Br 4p and Cl 3p. A shell may have gaps between its marks, so its centre is a mean and needn't be a level. Weight in a distant band can pull a mark far out, and the centre too.", "The shares of the highest filled and the lowest empty state are means over any states that are degenerate with them. Those within 0.3 eV can differ, since a flatter band nearby can outweigh that state.", "These states are calculated without spin–orbit coupling, which would split Br 4p.", "The remaining notes are on the crystal's structure and ground state.", "r²SCAN binds monovalent Cu in halides too weakly against divalent Cu and the metal, by 0.3 to 0.5 eV for each Cu atom in our tests against measurement. So it makes the real CuCl, CuBr and CuI unstable, and halides with less Cu too stable.", "r²SCAN puts Cu's and Ag's filled d levels too high, so such a compound's gap is typically 1 to 2 eV too narrow, and can close."], "caution": "Some of these results are doubtful; see the notes after them.", "values": {"filled_shells": {"Cu 3d": {"electrons_per_atom": 9.9, "centre_eV": -0.52, "lower_mark_eV": -2.3, "upper_mark_eV": -0.1}, "Br 4p": {"electrons_per_atom": 5.7, "centre_eV": -3.5, "lower_mark_eV": -4.5, "upper_mark_eV": -2.4}, "Cl 3p": {"electrons_per_atom": 5.7, "centre_eV": -4.57, "lower_mark_eV": -5.5, "upper_mark_eV": -2.6}}, "shares_within_0.3_eV_of_the_valence_band_top_percent": {"Cu 3d": 82, "Br 4p": 8, "Cl 3p": 8, "the rest": 2}, "shares_within_0.3_eV_of_the_conduction_band_bottom_percent": {"Br 4p": 3, "Cl 3p": 2, "the rest": 95}, "shares_of_the_highest_filled_state_percent": {"Cu 3d": 79, "Cl 3p": 12, "Br 4p": 7, "the rest": 2}, "shares_of_the_lowest_empty_state_percent": {"Br 4p": 2, "Cl 3p": 1, "the rest": 97}}, "structure": {"cell": {"a": 12.16, "b": 6.915, "c": 6.491}, "sites": [["Li", "8b", 0.1581, 0.1782, 0], ["Cu", "4a", 0, 0.345, 0.4737], ["Br", "8b", 0.1616, 0.1726, 0.6104], ["Cl", "4a", 0, 0.3449, 0.1172]], "relaxed_in": "r²SCAN", "starting_structure": "a calculated one from the Alexandria database"}, "ground_state": {"method": "r²SCAN", "program": "our DFT code", "energy_above_hull_meV_per_atom": 40, "magnetic_order": "none"}, "notes_on_the_results": {"notes": ["The rest of the states lies in shells that aren't named, such as most elements' outer s, or in no orbital, as between the atoms. At the conduction-band bottom it is so large that the named shells are a poor description. Most metals' empty p shells aren't projected on, so their neighbours' counts and shares take in part of that weight."]}, "run_times": {"this_property": ["Our DFT code, r²SCAN single point with density of states (12 atoms, 4×4×4 k-mesh, 9×9×9 k-mesh for the density of states): 32 s on 16 vCPUs (Intel Xeon)."]}}